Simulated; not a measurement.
{"formula": "Sc8IrIn2", "space_group": "Immm", "property": "Bader charges", "method": {"name": "r²SCAN, with Bader's analysis of the density", "program": "our DFT code", "known_error": "In our tests on over 100 crystals, our DFT code's and VASP's mean charges of an element differed by 0.01 e in the median, and by about 0.3 e at most, in perchlorates, where our DFT code's match a calculation with all the electrons."}, "notes": ["Sites are numbered by element in the order of the structure's list, and are given only where an element's atoms differ by 0.05 e or more.", "A Bader charge is not an oxidation state: in a salt it's usually smaller, and in an alloy it also counts how the atoms share the space.", "Our own script averages the atoms' charges, and gives any maximum of the density on a bond between two like atoms of a non-metal or metalloid to those atoms.", "Electrons between the atoms, as in an electride, count as an atom's unless the density has a maximum there.", "The values leave out spin–orbit coupling.", "The remaining notes are on the crystal's structure and ground state.", "r²SCAN can give a metal moments that are too large, or that the real one lacks, and can choose the wrong order."], "structure": {"cell": {"a": 5.048, "b": 6.605, "c": 14.847}, "sites": [["Sc", "4g", 0, 0.2456, 0], ["Sc", "4i", 0, 0, 0.1866], ["Sc", "8l", 0, 0.2379, 0.3706], ["Ir", "2b", 0, 0.5, 0.5], ["In", "4j", 0.5, 0, 0.3143]], "relaxed_in": "r²SCAN", "starting_structure": "a calculated one from the Alexandria database"}, "values": {"mean_charges_e": {"Sc": 1.17, "Ir": -3.92, "In": -2.72}, "charges_of_unlike_sites_e": {"Sc1": 1.2, "Sc2": 1.06, "Sc3": 1.2}, "mean_basin_volumes_Å3": {"Sc": 15.0, "Ir": 42.7, "In": 42.6}}, "ground_state": {"method": "r²SCAN", "program": "our DFT code", "energy_above_hull_meV_per_atom": 60, "magnetic_order": "ferromagnetic"}, "run_times": {"this_property": ["Our DFT code, r²SCAN single point with Bader charges (11 atoms, 480 k-points, spin-polarised): 60 s on 16 vCPUs (AMD EPYC)."]}}